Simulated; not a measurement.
{"formula": "Ca9Fe2N8", "space_group": "C2/m", "property": "altermagnetism and spin splitting", "method": {"name": "r²SCAN", "program": "dft", "known_error": "Its classing of a given order agreed with a second analysis for all 137 antiferromagnets in our tests, so it is as sure as the calculated order and structure."}, "notes": ["These values belong to the calculated collinear order, which may well not be the real one, and another order would have others.", "The remaining notes are on the crystal's structure and ground state.", "r²SCAN can choose the wrong magnetic order, or give one to a crystal that really has none."], "caution": "The crystal's structure or ground state is in some doubt; see the notes after the results.", "structure": {"cell": {"a": 18.513, "b": 4.891, "c": 7.732, "beta": 111.42}, "sites": [["Ca", "2a", 0, 0, 0], ["Ca", "4i", 0.0866, 0, 0.485], ["Ca", "4i", 0.1732, 0, 0.9527], ["Ca", "4i", 0.3057, 0, 0.6795], ["Ca", "4i", 0.4616, 0, 0.2634], ["Fe", "4i", 0.308, 0, 0.3002], ["N", "4i", 0.0374, 0, 0.7467], ["N", "4i", 0.217, 0, 0.3151], ["N", "4i", 0.3177, 0, 0.0889], ["N", "4i", 0.3915, 0, 0.4983]], "relaxed_in": "r²SCAN", "starting_structure": "a calculated one from the Materials Project"}, "values": {"is_altermagnet": false, "largest_spin_moment_within_a_sphere_μB": 1.6}, "ground_state": {"method": "r²SCAN", "program": "dft", "energy_above_hull_meV_per_atom": 61, "magnetic_order": "antiferromagnetic"}, "notes_on_the_results": {"notes": ["In the calculated order, spins are opposed in all of the Fe–Fe pairs at 4.89 Å and in half at 4.99 Å. The real crystal's pattern can be another.", "It isn't an altermagnet, since a translation takes one spin's atoms to the other's, which makes the two spins' bands the same at every k-point. None of the orders that were searched is one.", "The remaining notes are on the crystal's structure and ground state.", "Calculated moments can open a gap as narrow as this crystal's in one that is really a metal, as r²SCAN's do in TaSe₂, though a real gap may also be wider."]}}